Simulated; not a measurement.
{"formula": "Rb2CuAlP2", "space_group": "Ibam", "property": "orbital make-up of the electronic states", "method": {"name": "r²SCAN+rVV10, with Löwdin's projections of the states", "program": "our DFT code", "known_error": "In our tests on 61 crystals, our DFT code and VASP agreed within 0.05 eV on a centre and 1 point on a share nine times in ten, but another choice of orbitals often changes a share by 10 to 60% of itself, and typically moves a centre by 0.1 eV, or by 0.3 for an early metal's d and 0.7 for a metal's p."}, "notes": ["Our DFT code projects the states on free atoms' orbitals, made orthogonal by Löwdin's method, and our own script averages over energy, so counts and shares are approximate.", "A shell's centre is the mean energy of the middle 80% of its filled states, over all its element's atoms, and its marks are the means around their 10% and 90% points. Its count includes its share of the bonds, so a formally empty shell has one too.", "Energies are from the valence-band top, and states are counted down to −12 eV, or −17 for Rb 4p, Al 3p and P 3p. A shell may have gaps between its marks, so its centre is a mean and needn't be a level. Weight in a distant band can pull a mark far out, and the centre too.", "The shares of the highest filled and the lowest empty state are means over any states that are degenerate with them. Those within 0.3 eV can differ, since a flatter band nearby can outweigh that state.", "These states are calculated without spin–orbit coupling, which would split Rb 4p."], "caution": "Some of these results are doubtful; see the notes after them.", "values": {"filled_shells": {"Rb 4p": {"electrons_per_atom": 6.0, "centre_eV": -12.64, "lower_mark_eV": -13.1, "upper_mark_eV": -12.1}, "Cu 3d": {"electrons_per_atom": 9.8, "centre_eV": -2.26, "lower_mark_eV": -3.3, "upper_mark_eV": -1.0}, "Al 3p": {"electrons_per_atom": 1.9, "centre_eV": null, "lower_mark_eV": null, "upper_mark_eV": -1.7}, "P 3p": {"electrons_per_atom": 4.4, "centre_eV": -2.75, "lower_mark_eV": -5.2, "upper_mark_eV": -0.5}}, "shares_within_0.3_eV_of_the_valence_band_top_percent": {"P 3p": 64, "Cu 3d": 26, "Al 3p": 2, "the rest": 8}, "shares_within_0.3_eV_of_the_conduction_band_bottom_percent": {"Cu 3d": 4, "P 3p": 3, "Al 3p": 2, "the rest": 91}, "shares_of_the_highest_filled_state_percent": {"P 3p": 68, "Cu 3d": 27, "Al 3p": 3, "the rest": 3}, "shares_of_the_lowest_empty_state_percent": {"Cu 3d": 5, "P 3p": 2, "the rest": 93}}, "structure": {"cell": {"a": 5.798, "b": 16.17, "c": 5.895}, "sites": [["Rb", "8j", 0.2311, 0.1757, 0], ["Cu", "4a", 0, 0, 0.25], ["Al", "4b", 0.5, 0, 0.25], ["P", "8j", 0.2379, 0.4178, 0]], "relaxed_in": "r²SCAN+rVV10", "starting_structure": "a calculated one from the Alexandria database"}, "ground_state": {"method": "r²SCAN+rVV10", "program": "our DFT code", "energy_above_hull_meV_per_atom": 58, "magnetic_order": "none"}, "notes_on_the_results": {"notes": ["Part of Al 3p lies far down, among the s bands, which pull its lower mark down to −11.3 eV, and can pull its centre too, which comes out at −5.86 eV, so neither is given as a value.", "The highest energy at which Rb 4p holds most of the states is −12.29 eV, and the next band begins 0.55 eV above that.", "The rest of the states lies in shells that aren't named, such as most elements' outer s, or in no orbital, as between the atoms. At the conduction-band bottom it is so large that the named shells are a poor description. Most metals' empty p shells aren't projected on, so their neighbours' counts and shares take in part of that weight.", "The remaining notes are on the crystal's structure and ground state.", "The crystal's relaxation moved far from the starting structure.", "At its size, the gap in r²SCAN+rVV10 is typically 20 to 40% too narrow, by our tests, and can be under half the real one."]}, "run_times": {"this_property": ["Our DFT code, r²SCAN+rVV10 single point with density of states (12 atoms, 6×6×6 k-mesh, 10×10×10 k-mesh for the density of states): 18 s on 16 vCPUs (AMD EPYC)."]}}